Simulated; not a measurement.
{"material": "amorphous Si₇₈B₂₂ oxynitride with 53% N", "family": "silicate glasses and oxynitrides", "design": {"base": "Si", "second": "B", "second_percent": 22, "third": null, "third_percent": 0, "fourth": null, "fourth_percent": 0, "nitrogen": 53}, "nominal_atomic_percent": {"B": 8.82, "N": 31.75, "O": 28.16, "Si": 31.27}, "method": "The learned potential PET-MAD-S 1.6 cooled 6 melts of about 96 atoms (starting temperature 4200 to 4500 K) at 110 to 120 K/ps, with its pressure corrected to DFT's, to 45% of their starting temperature, and then to 300 K in a few ps. r²SCAN+rVV10 then relaxed each glass's atoms and volume at 0 K. Springs kept the hot anions from pairing. So fast a quench leaves more disorder than a real glass has, and the composition may really crystallise or unmix. VASP then calculated the cells in r²SCAN+rVV10 at one k-point, without spin. A cell counts as relaxed if no force is over 0.15 eV/Å. A learned potential proposes how the ions follow a strain or a field, and directions in which it slides are pinned. That can leave one cell's modulus a fifth too high. The moduli are Voigt's averages, an upper bound. Neighbours are counted within 1.32 times the cation's usual distance to its three nearest anions, and their means are over the cations. The mean bond length averages each kind of bond's median. The formation energy is from the elements' crystals and molecules, whose runs had their own cutoff and k-meshes, with no correction. The electrons' responses are plain r²SCAN's. The spectrum is of independent electrons on a finer mesh, with the empty bands raised by HSE06's shift. Tauc's line is fitted where α is 30,000 to 200,000 per cm, and no gap is given where it ends well below the cells' lowest transitions. The index is at 633 nm, from ε∞ in a finite field, with that spectrum's dispersion.", "check_against_measurements": {"summary": "Against measurements on dense films and bulk glasses of oxides and oxynitrides, this method's mean error, and its root-mean-square error in a change, were: density 1% low and 5% (45 cases); Young's modulus 18% low and 21% (29 cases); index 1% high and 3% (34 cases); dielectric constant κ 3% low and 37% (76 cases); Tauc gap 13% low and 23% (31 cases, and 1 with no value). Over amorphous materials of all sorts, they were 1% high and 2% for 50 bond lengths, and 1% high and 13% for 53 coordination numbers. No formation energy or thermal conductivity was compared.", "properties": {"density": {"bar": "met", "least_change_taken_as_resolved": "12%"}, "Young's modulus": {"bar": "missed, with an error in a change of 21% (23% among films), against a bar of 11% and 64% for predicting no change", "least_change_taken_as_resolved": "26%"}, "refractive index": {"bar": "missed, with an error in a change of 4.1% among films, against a bar of 3.5% and 19% for predicting no change", "least_change_taken_as_resolved": "7%"}, "dielectric constant κ": {"bar": "missed, with an error in a change of 37% (45% among films), against a bar of 15% and 90% for predicting no change", "least_change_taken_as_resolved": "57%"}, "Tauc gap": {"bar": "missed, with an error in a change of 23%, against a bar of 9% and 39% for predicting no change", "least_change_taken_as_resolved": "26%"}, "mean bond length": {"bar": "missed, with an error in a change of 2.7% among films, against a bar of 2% and 22% for predicting no change", "least_change_taken_as_resolved": "4%"}, "mean coordination number": {"bar": "missed, with an error in a change of 13% (15% among films), against a bar of 10% and 69% for predicting no change", "least_change_taken_as_resolved": "17%"}}}, "caution": "Some of these results are doubtful; see the notes after them.", "density_g_per_cm3": {"mean": 2.576, "standard_error": 0.084, "cells": 6}, "youngs_modulus_gpa": {"mean": 147.702, "standard_error": 11.181, "cells": 6}, "refractive_index": {"mean": 1.75, "standard_error": 0.009, "cells": 4}, "static_dielectric_constant": {"mean": 5.681, "standard_error": 0.099, "cells": 4}, "tauc_gap_ev": {"mean": 5.06, "standard_error": 0.117, "cells": 4}, "mean_coordination": {"mean": 3.749, "standard_error": 0.019, "cells": 6}, "mean_bond_length_angstrom": {"mean": 1.649, "standard_error": 0.002, "cells": 6}, "formation_energy_ev_per_atom": {"mean": -1.801, "standard_error": 0.016, "cells": 6}, "reuss_lower_bound_on_youngs_modulus_gpa": 140.765, "neighbours": {"B": {"N": {"number": 2.118, "median_distance_angstrom": 1.46}, "O": {"number": 0.804, "median_distance_angstrom": 1.373}}, "N": {"B": {"number": 0.59, "median_distance_angstrom": 1.46}, "Si": {"number": 2.339, "median_distance_angstrom": 1.735}}, "O": {"B": {"number": 0.253, "median_distance_angstrom": 1.373}, "Si": {"number": 1.784, "median_distance_angstrom": 1.632}}, "Si": {"N": {"number": 2.378, "median_distance_angstrom": 1.735}, "O": {"number": 1.606, "median_distance_angstrom": 1.632}}}, "spectrum": {"note": "Near and below the gap it includes the defect states that so fast a quench leaves.", "photon_energy_ev": [4.1, 4.6, 5.1, 5.6, 6.1, 6.6, 7.1, 7.6, 8.1], "epsilon_2": [0.009, 0.033, 0.095, 0.159, 0.317, 0.572, 0.892, 1.138, 1.553]}, "notes_on_the_results": {"known_limit": "Over the 6 cells of amorphous Si₇₈B₂₂ oxynitride with 53% N, 5 of the 51 B atoms have only two neighbours. The learned potential's fast quench often leaves such atoms, so boron's coordination here, and the properties that depend on it, needn't be a real glass's.", "remarks": ["HSE06's highest filled and lowest empty levels at Γ, which may be a defect's, lie 3.41, 4.86, 2.90, 4.23 eV apart in the cells. It puts the six levels on each side of the gap 0.95 eV further apart, on average, than r²SCAN does.", "Tauc's line is fitted to the cells' mean r²SCAN spectrum of independent electrons, raised by that much, where α is 30,000 to 200,000 cm⁻¹. α first reaches 10,000 cm⁻¹ at 5.00 eV and 100,000 cm⁻¹ at 6.70 eV.", "The cells' own indices are 1.732, 1.773, 1.745, 1.748, and those cells' mean density is 2.581 g/cm³."]}, "run_times": ["melt and quench on the learned potential PET-MAD-S 1.6 (with VASP's single points, to correct its pressure), 6 runs (95 to 97 atoms): 5,120 to 6,515 s each on 4 vCPUs (AMD EPYC, Intel Xeon).", "r²SCAN+rVV10 relaxation in VASP, 6 runs (95 to 97 atoms): 119 to 569 s each on 16 vCPUs (AMD EPYC, Intel Xeon).", "r²SCAN response to a field in VASP, 4 runs (95 to 97 atoms): 457 to 1,548 s each on 16 vCPUs (AMD EPYC, Intel Xeon).", "r²SCAN+rVV10 force constants in VASP, 4 runs (95 to 97 atoms): 287 to 808 s each on 16 vCPUs (AMD EPYC, Intel Xeon).", "r²SCAN+rVV10 elastic constants in VASP, 6 runs (95 to 97 atoms): 429 to 926 s each on 16 vCPUs (AMD EPYC, Intel Xeon).", "HSE06 levels in VASP, 4 runs (95 to 97 atoms): 57 to 156 s each on 16 vCPUs (AMD EPYC, Intel Xeon).", "r²SCAN optical spectrum in VASP, 4 runs (95 to 97 atoms): 458 to 1,074 s each on 16 vCPUs (AMD EPYC, Intel Xeon)."]}